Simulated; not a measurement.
{"formula": "C10H14NO5P", "space_group": "P2_1", "property": "effective masses", "method": {"name": "r²SCAN+rVV10 without spin–orbit coupling or phonons, as the bare bands' conductivity masses, averaged over each edge's carriers at 300 K", "program": "The DFT code and BoltzTraP2 26.3.1", "known_error": "We have no test on crystals of molecules, whose masses depend strongly on the functional, and whose real carriers often hop as small polarons."}, "notes": ["A carrier's mass is the harmonic mean over directions.", "The distance to the next band is the least at one k-point, among the states within 0.1 eV of the edge.", "Values are capped at 50 mₑ. A heavier mass is only rough, and the interpolation's noise can make it far too light.", "Coordinates of k are in the reciprocal axes of the conventional cell.", "The remaining notes are on the crystal's structure and ground state.", "In a crystal of molecules, the gap in r²SCAN+rVV10 was typically 35 to 45% narrower than by G₀W₀ in our tests."], "values": {"electron_mass_mₑ": 1.7, "electron_masses_by_direction_mₑ": {"along a": 1.1, "along b": 1.2, "normal to the ab plane": "over 50"}, "electron_density_of_states_mass_mₑ": 1.7, "effective_density_of_conduction_states_at_300_K_per_cm3": 5.4e+19, "conduction_bottom_at": "Γ", "distance_to_the_next_conduction_band_eV": 0.51, "hole_mass_mₑ": 1.7, "hole_masses_by_direction_mₑ": {"along a": 0.94, "along b": 1.4, "normal to the ab plane": "over 50"}, "hole_density_of_states_mass_mₑ": 2.6, "effective_density_of_valence_states_at_300_K_per_cm3": 1.1e+20, "valence_top_at": "zone-boundary point k = (0.5, 0.5, −0.5)", "distance_to_the_next_valence_band_eV": 0.0}, "structure": {"cell": {"a": 4.792, "b": 5.177, "c": 22.731, "beta": 94.37}, "sites": [["C", "2a", 0.0423, -0.0528, 0.0928], ["C", "2a", 0.0031, 0.8812, 0.151], ["C", "2a", 0.0285, 0.634, 0.3493], ["C", "2a", 0.1172, 0.3313, 0.9535], ["C", "2a", 0.1268, 0.3239, 0.2724], ["C", "2a", 0.2009, 0.1989, 0.8377], ["C", "2a", 0.2065, 0.3261, 0.6438], ["C", "2a", 0.1816, 0, 0.2007], ["C", "2a", 0.3195, 0.1496, 0.9421], ["C", "2a", 0.3617, 0.0845, 0.884], ["H", "2a", 0.2021, 0.0874, 0.0838], ["H", "2a", 0.0815, 0.3828, 0.9986], ["H", "2a", 0.1341, 0.4805, 0.6139], ["H", "2a", 0.2351, 0.147, 0.7926], ["H", "2a", 0.1935, 0.7621, 0.4949], ["H", "2a", 0.2119, 0.7326, 0.3343], ["H", "2a", 0.2759, 0.4096, 0.6865], ["H", "2a", 0.262, 0.8871, 0.6997], ["H", "2a", 0.2907, 0.8521, 0.2282], ["H", "2a", 0.3378, 0.1304, 0.1849], ["H", "2a", 0.3832, 0.2335, 0.6251], ["H", "2a", 0.4442, 0.0594, 0.9783], ["H", "2a", 0.5211, 0.9451, 0.8746], ["H", "2a", 0.5571, 0.318, 0.4202], ["P", "2a", 0.1344, 0.4842, 0.4201], ["O", "2a", 0.0003, 0.1416, 0.2375], ["O", "2a", 0.1177, 0.8644, 0.5553], ["O", "2a", 0.2856, 0.6934, 0.4596], ["O", "2a", 0.3581, 0.2762, 0.4076], ["O", "2a", 0.3741, 0.3832, 0.2715], ["N", "2a", 0.0555, 0.9339, 0.693]], "relaxed_in": "r²SCAN+rVV10", "starting_structure": "a measured one from the Crystallography Open Database"}, "ground_state": {"method": "r²SCAN+rVV10", "program": "dft", "energy_above_hull_meV_per_atom": 168, "magnetic_order": "none"}, "notes_on_the_results": {"notes": ["Electrons, whose edge lies at Γ: 1.10 mₑ along a, 1.24 along b and 51000 normal to the ab plane, with a harmonic mean of 1.75. Their density-of-states mass, with all bands and valleys, is 1.67 mₑ. At the edge's own wavevector, the next band lies 0.57 eV higher. Among the states within 0.1 eV of the edge, that vertical distance falls to about 0.51 eV.", "Holes, whose edge lies at the zone-boundary point k = (0.5, 0.5, −0.5): 0.94 mₑ along a, 1.38 along b and over 55000 normal to the ab plane, with a harmonic mean of 1.68. Their density-of-states mass, with all bands and valleys, is 2.60 mₑ. Two bands meet at the edge, to within 5 meV.", "The remaining notes are on the crystal's structure and ground state.", "Its volume ends 8% smaller and its cell's b ends 6% shorter than in the measured structure from which it began. The calculation leaves out thermal and zero-point expansion."]}, "run_times": {"this_property": ["r²SCAN+rVV10 single point with band energies, 6 runs (62 atoms, 25 k-points): from 12 s (bands at 1 k-point) to 84 s (bands at 320 k-points) on 16 vCPUs, summing to 5.1 min.", "BoltzTraP2, band interpolation and Boltzmann transport (62 atoms, 5 bands, 376 irreducible k-points): 4 s on 4 vCPUs (AMD EPYC).", "Together these used 82 vCPU-minutes."]}}